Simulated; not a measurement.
{"formula": "NaTlF4", "space_group": "P4/mmm", "property": "relaxed structure and formation energy", "method": {"name": "r²SCAN", "program": "our DFT code", "known_error": "On oxides and halides in our tests, it missed measured formation enthalpies by 0.07 eV per atom and volumes by 1% on average. Its competing phases and elements may have used any of our builds. Put on one zero, their energies agreed within 0.13 meV per atom in nine of ten, but about one magnetic run in fifty ended in another state."}, "notes": ["A learned potential took the relaxation's first steps, and DFT finished it. No distortion of lower symmetry was looked for, except any that an order of spins or orbitals brings, so the crystal may be unstable against one.", "The values with spin–orbit coupling rest on a further run, with no atom moved. All the others leave it out. In our tests on six compounds, our DFT code and VASP differed by 0.01 eV per atom on average in the coupling's effect on the formation energy.", "The hull is built from a list of measured and predicted phases of these elements, in the same method. Most of those were relaxed by a learned potential and then loosely by DFT, which in a few left the potential's cell as it was.", "Without spin–orbit coupling, which lowers free atoms of Tl, Pb, Bi and Po, the cohesive energy is too high.", "The formation energy is relative to bcc Na, hcp Tl and F₂ molecules.", "The gap of a halide in r²SCAN is typically 25 to 35% too narrow, by our tests."], "caution": "Some of these results are doubtful; see the notes after them.", "structure": {"cell": {"a": 3.763, "c": 5.466}, "sites": [["Na", "1a", 0, 0, 0], ["Tl", "1d", 0.5, 0.5, 0.5], ["F", "4i", 0, 0.5, 0.2646]], "relaxed_in": "r²SCAN", "before_relaxation": {"source": "a calculated one, made by putting other elements into a structure from the Materials Project or the Crystallography Open Database and relaxing it with the learned potential PET-OMat", "space_group": "P4/mmm", "cell": {"a": 3.825, "c": 5.629}, "sites": [["Na", "1a", 0, 0, 0], ["Tl", "1d", 0.5, 0.5, 0.5], ["F", "4i", 0, 0.5, 0.2668]]}}, "values": {"formation_energy_eV_per_atom": -2.377, "energy_above_hull_meV_per_atom": 0, "cohesive_energy_eV_per_atom": 3.49, "band_gap_eV": 2.66, "gap_is_direct": false, "least_direct_gap_eV": 2.84, "density_g_per_cm3": 6.51, "volume_Å3_per_atom": 12.9, "magnetic_order": "none", "formation_energy_with_spin_orbit_eV_per_atom": -2.353, "band_gap_with_spin_orbit_eV": 2.68, "least_direct_gap_with_spin_orbit_eV": 2.79, "dimensions_of_bonding": 3, "is_polar": false, "nearest_neighbours_Å": {"Tl–F": 2.28, "Na–F": 2.37}, "neighbours": {"Na": "8 F at 2.37 Å [NaF₈ cube]", "Tl": "8 F at 2.28 Å [TlF₈ cube]", "F": "2 Tl at 2.28 Å and 2 Na at 2.37 Å"}, "shortest_distances_of_other_pairs_Å": {"Na–Na": 3.76, "Tl–Tl": 3.76, "Na–Tl": 3.81}, "lowest_mixture_of_other_formulas": [{"formula": "Na2TlF5", "space_group": "Pnma", "share_of_atoms": 0.667, "formation_energy_eV_per_atom": -2.532, "structure_is_by_analogy": true}, {"formula": "TlF3", "space_group": "Pnma", "share_of_atoms": 0.333, "formation_energy_eV_per_atom": -2.006, "structure_is_from": "the Materials Project"}], "energy_above_that_mixture_meV_per_atom": -20}, "notes_on_the_results": {"notes": ["Through its 8 F, Na shares edges with 4 Na and 8 Tl. Through its 8 F, Tl shares edges with 8 Na and 4 Tl.", "Learned potentials relaxed some other structures of this formula and put them higher, and DFT didn't calculate them, so one may still be lower.", "No moments survive from a start with parallel spins.", "The band gap is indirect, from M to Γ. The least direct gap lies at Γ."]}, "run_times": {"relaxation_and_ground_state": ["Our DFT code, r²SCAN single point, 3 runs (6 atoms): from 5 s (108 k-points, spin-polarised) to 6 s (490 k-points) on 4 vCPUs (Intel Xeon), summing to 16 s.", "Our DFT code, r²SCAN relaxation (6 atoms, 108 k-points, 6 steps): 7 s on 4 vCPUs (Intel Xeon).", "Our DFT code, r²SCAN single point with band energies, 2 runs (6 atoms, 108 k-points): 5 s (bands at 6 k-points) and 8 s (bands at 89 k-points) on 4 vCPUs (Intel Xeon).", "Our DFT code, r²SCAN+SOC single point with band energies (6 atoms, 72 k-points, bands at 12 k-points): 7 s on 4 vCPUs (Intel Xeon).", "Together these used 2.9 vCPU-minutes."]}}